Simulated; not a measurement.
{"formula": "C14H10Cu2N6O", "space_group": "Pc", "property": "orbital make-up of the electronic states", "method": {"name": "r²SCAN+rVV10, with Löwdin's projections of the states", "program": "our DFT code", "known_error": "In our tests on 61 crystals, our DFT code and VASP agreed within 0.05 eV on a centre and 1 point on a share nine times in ten, but another choice of orbitals often changes a share by 10 to 60% of itself, and typically moves a centre by 0.1 eV, or by 0.3 for an early metal's d and 0.7 for a metal's p."}, "notes": ["Our DFT code projects the states on free atoms' orbitals, made orthogonal by Löwdin's method, and our own script averages over energy, so counts and shares are approximate.", "A shell's centre is the mean energy of the middle 80% of its filled states, over all its element's atoms, and its marks are the means around their 10% and 90% points. Its count includes its share of the bonds, so a formally empty shell has one too.", "Energies are from the valence-band top, and states are counted down to −12 eV. A shell may have gaps between its marks, so its centre is a mean and needn't be a level. Weight in a distant band can pull a mark far out, and the centre too.", "The shares of the highest filled and the lowest empty state are means over any states that are degenerate with them. Those within 0.3 eV can differ, since a flatter band nearby can outweigh that state.", "The rest of the states lies in shells that aren't named, such as most elements' outer s, or in no orbital, as between the atoms. Most metals' empty p shells aren't projected on, so their neighbours' counts and shares take in part of that weight.", "The remaining notes are on the crystal's structure and ground state.", "r²SCAN binds monovalent Cu in oxides too weakly against divalent Cu and the metal, by about 0.1 eV for each Cu atom in our test against measurement. So it makes Cu₂O unstable against CuO and Cu, though the real one is stable.", "r²SCAN+rVV10 puts Cu's and Ag's filled d levels too high, so such a compound's gap is typically 0.6 to 1.1 eV too narrow, and can close."], "caution": "Some of these results are doubtful; see the notes after them.", "values": {"filled_shells": {"Cu 3d": {"electrons_per_atom": 9.6, "centre_eV": -1.28, "lower_mark_eV": -4.4, "upper_mark_eV": -0.1}, "C 2p": {"electrons_per_atom": 2.5, "centre_eV": -5.95, "lower_mark_eV": -9.5, "upper_mark_eV": -2.7}, "O 2p": {"electrons_per_atom": 4.6, "centre_eV": -5.32, "lower_mark_eV": -8.6, "upper_mark_eV": -2.5}, "N 2p": {"electrons_per_atom": 3.4, "centre_eV": -5.58, "lower_mark_eV": -9.9, "upper_mark_eV": -2.5}, "H 1s": {"electrons_per_atom": 0.6, "centre_eV": -7.28, "lower_mark_eV": -10.6, "upper_mark_eV": -4.6}}, "shares_within_0.3_eV_of_the_valence_band_top_percent": {"Cu 3d": 74, "N 2p": 10, "C 2p": 7, "H 1s": 1, "the rest": 8}, "shares_within_0.3_eV_of_the_conduction_band_bottom_percent": {"C 2p": 64, "N 2p": 19, "O 2p": 8, "Cu 3d": 5, "the rest": 4}, "shares_of_the_highest_filled_state_percent": {"Cu 3d": 73, "N 2p": 11, "C 2p": 7, "H 1s": 1, "the rest": 8}, "shares_of_the_lowest_empty_state_percent": {"C 2p": 60, "N 2p": 20, "Cu 3d": 8, "O 2p": 7, "the rest": 5}}, "structure": {"cell": {"a": 6.581, "b": 8.496, "c": 14.113, "beta": 105.77}, "sites": [["Cu", "2a", 0, 0.1659, 0], ["Cu", "2a", 0.3642, 0.3301, 0.4825], ["C", "2a", 0.237, 0.1415, 0.5016], ["C", "2a", 0.2464, 0.4703, 0.9854], ["C", "2a", 0.4755, 0.3532, 0.7866], ["C", "2a", 0.5464, 0.3605, 0.703], ["C", "2a", 0.5992, 0.1644, 0.1936], ["C", "2a", 0.5929, 0.2706, 0.8678], ["C", "2a", 0.6302, 0.2746, 0.3586], ["C", "2a", 0.6805, 0.1412, 0.1141], ["C", "2a", 0.7201, 0.2466, 0.275], ["C", "2a", 0.7309, 0.2793, 0.7012], ["C", "2a", 0.8085, 0.2691, 0.6146], ["C", "2a", 0.8397, 0.2007, 0.7871], ["C", "2a", 0.9162, 0.3054, 0.2723], ["C", "2a", 0.9817, 0.2815, 0.1882], ["O", "2a", 0.4382, 0.2911, 0.3455], ["N", "2a", 0.1434, 0.026, 0.5057], ["N", "2a", 0.1661, 0.3506, 0.994], ["N", "2a", 0.6855, 0.3, 0.5281], ["N", "2a", 0.7675, 0.2814, 0.4498], ["N", "2a", 0.7745, 0.1974, 0.869], ["N", "2a", 0.8681, 0.1998, 0.1101], ["H", "2a", 0.1309, 0.3282, 0.1822], ["H", "2a", 0.3343, 0.4146, 0.7911], ["H", "2a", 0.4621, 0.4299, 0.6401], ["H", "2a", 0.445, 0.1183, 0.1922], ["H", "2a", 0.5427, 0.2662, 0.9348], ["H", "2a", 0.5927, 0.0737, 0.0509], ["H", "2a", 0.9215, 0.2469, 0.4621], ["H", "2a", 0.9688, 0.2266, 0.6228], ["H", "2a", 0.9859, 0.1382, 0.7907], ["H", "2a", 1.0152, 0.3721, 0.333]], "relaxed_in": "r²SCAN+rVV10", "starting_structure": "a measured one from the Crystallography Open Database"}, "ground_state": {"method": "r²SCAN+rVV10", "program": "our DFT code", "energy_above_hull_meV_per_atom": 274, "magnetic_order": "none"}, "notes_on_the_results": {"notes": ["What a shell has below the lowest energy that is counted, as in the 2s bands of N, O and F, is left out, so its count can be short. That limit may run through a band here, so the marks and centres of H 1s may depend on it.", "The remaining notes are on the crystal's structure and ground state.", "The crystal's relaxation moved far from the starting structure.", "Its volume ends 6% smaller and its cell's b ends 6% shorter than in the measured structure from which it began."]}, "run_times": {"this_property": ["Our DFT code, r²SCAN+rVV10 single point with density of states (66 atoms, 36 k-points, 252-point k-mesh for the density of states): 4.3 min on 16 vCPUs (AMD EPYC)."]}}